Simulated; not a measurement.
{"formula": "VMoO5", "space_group": "P4/n", "property": "relaxed structure and ground state", "method": {"name": "r²SCAN+U+rVV10 (U = 1 eV on V and 2.7 eV on Mo)", "program": "dft", "in_general": "The crystal is relaxed with density functional theory in a plane-wave PAW code, using r²SCAN+U+rVV10, with spin. That is r²SCAN, a meta-GGA functional, with the nonlocal rVV10 term for dispersion forces and Dudarev's U of 1.4 eV on Ti, 1 eV on V, 1 eV on Cr, 1.7 eV on Mn, 2.5 eV on Fe, 2.3 eV on Co, 2.4 eV on Ni, 2.7 eV on Mo and 3 eV on W. DFT starts from a learned potential's guess (PET-MAD or PET-OMat) where that lies near the starting structure, and from the starting structure too where the guess goes far. A few collinear magnetic orders are tried wherever a moment survives, and the relaxation keeps the starting symmetry unless such an order, or an order of the orbitals, lowers it. All this is at 0 K, for perfectly ordered crystals, without zero-point energy or spin–orbit coupling. Each U acts on the metal's d orbitals, made orthogonal to its neighbours' orbitals. Shinagawa et al. fitted the values to oxides' enthalpies and cathodes' voltages (2026, arXiv:2611.35542), and we refitted V's and Fe's to measured enthalpies, since theirs act on other orbitals and are too strong on these. With a U the d electrons can settle in several states. So where a magnetic ion's electrons have a choice of orbitals, or a magnet has little or no gap, the DFT code searches for the lowest state within the cell. Where its orbitals have less symmetry than the crystal, the atoms are free to follow. Bonding puts some charge into orbitals that are formally empty, most often under 0.4 of an electron for each orbital and spin, but up to about 0.75 in those that point at the anions around trivalent or tetravalent Mn or Ni. So a d shell's printed occupations add up to more than its ion's count, by about 0.3 for a divalent ion in an oxide, 1 for a trivalent one, 2 for a tetravalent one, and 2 to 4.5 where it is formally empty.", "caveats": ["The reference energies of O₂, F₂, Cl₂ and each metal with a U, and most values of U, were fitted to measured formation enthalpies, which may have included this crystal's."]}, "caution": "Some of these results are doubtful; see the notes after them.", "structure": {"origin_choice": 2, "cell": {"a": 6.552, "c": 4.127}, "sites": [["V", "2c", 0.25, 0.25, 0.3434], ["Mo", "2a", 0.25, 0.75, 0], ["O", "2c", 0.25, 0.25, 0.7325], ["O", "8g", 0.0367, 0.6911, 0.7563]], "relaxed_in": "r²SCAN+U+rVV10 (U = 1 eV on V and 2.7 eV on Mo)", "starting_structure": "a measured one from the Crystallography Open Database", "before_relaxation": {"space_group": "P4/n", "origin_choice": 2, "cell": {"a": 6.608, "c": 4.265}, "sites": [["V", "2c", 0.25, 0.25, 0.3395], ["Mo", "2a", 0.25, 0.75, 0], ["O", "2c", 0.25, 0.25, 0.7327], ["O", "8g", 0.0377, 0.7034, 0.7597]]}}, "values": {"volume_Å3_per_atom": 12.66, "density_g_per_cm3": 4.25, "formation_energy_eV_per_atom": -2.126, "band_gap_eV": 1.81, "least_direct_gap_eV": 1.81, "magnetic_order": "antiferromagnetic", "net_spin_moment_μB_per_formula_unit": 0.0, "largest_atomic_spin_moment_μB": 0.67}, "measured": ["Measured at an unlisted temperature: a = 6.608 Å and c = 4.265 Å (Acta Chemica Scandinavica 20, 722, 1966; COD 1535988). The relaxed volume is 4.9% smaller. In the measured cell, the relaxed fractional coordinates put every atom within 0.09 Å of its measured place."], "notes_on_the_results": {"notes": ["Relaxed VMoO₅: space group P4/n, 14 atoms in the primitive cell, 12.66 Å³ per atom, 4.25 g/cm³", "Neighbours: V has 5 O (1 at 1.61 and 4 at 1.96 Å) [VO₅ square pyramid; 1 more O at 2.52 Å]. Mo has 4 O at 1.76 Å [MoO₄ tetrahedron]. O1 has 1 V at 1.61 Å. O2 has 1 Mo at 1.76 Å and 1 V at 1.96 Å (Mo–O–V 147°). The shortest V–Mo distance is 3.57 Å.", "The strongest bonds, judged by their lengths, form layers, but the longer bonds between those add up to enough for the network to count as three-dimensional. They wouldn't if all were about 0.1 Å longer, so calling it three-dimensional says little about how firmly the layers hold.", "DFT ends in this structure both from the starting structure and from a learned potential's guess.", "Formation energy: −2.126 eV per atom, from V's fitted energy, Mo's fitted energy and O₂'s fitted energy.", "Magnetism: antiferromagnetic, with no net moment. Spins are parallel out to 4.13 Å, and opposed in all of the V–V pairs at 4.81 Å and in all at 5.43 Å. The spins form alternating (100) layers, 3.3 Å apart. The moments within atomic spheres, whose radii are about 0.4 of each atom's shortest bond and so grow with it, are V ±0.67, O1 ±0.11 μB.", "This is the lowest state found from nine collinear starts. On the structure relaxed from parallel spins, rougher runs with fewer k-points give the states these energies in meV per V, by the share of V–V pairs that are opposed: this order (none at 4.13 Å, all at 4.81 Å and none at 6.55 Å), −8.0; all at 4.13 Å, none at 4.81 Å and none at 6.55 Å, −8.0; none at 4.13 Å, half at 4.81 Å and half at 6.55 Å, −3.5; all at 4.13 Å, half at 4.81 Å and half at 6.55 Å, −3.3; parallel, 0. With the full k-points, and relaxed only where that promised a gain, this state lies 8.1 meV per V below parallel spins. Relaxing this order promised next to no gain, so its structure is the one to which the parallel start relaxed. The list leaves out further states, from −2.8 up.", "Occupations of the d shells' natural orbitals, out of 1 for each spin, with U = 2.7 eV on Mo and 1 eV on V: V, majority 0.94, 0.36, 0.30 × 2, 0.23 and minority 0.31, 0.24 × 2, 0.23, 0.08; Mo, 0.42, 0.39 × 2, 0.38, 0.37 in both spins.", "These electrons may settle in several states, and this is the lowest that a search found in this cell.", "Band gap (r²SCAN+U+rVV10): 1.81 eV, direct, at M. The valence bands are as high at a point near k = (0.5, 0.5, 0.25), to within 0.01 eV. Here k is in the reciprocal axes of the conventional cell."]}, "run_times": {"this_calculation": ["r²SCAN+U+rVV10 single point, 13 runs (14 atoms): from 6 s (45 k-points, light settings) to 13 s (48 k-points, spin-polarised) on 4 vCPUs, summing to 2.1 min.", "r²SCAN+U+rVV10 single point, 8 runs (spin-polarised): from 5 s (28 atoms, 3×3×3 k-mesh, light settings) to 24 s (28 atoms, 32 k-points, light settings) on 16 vCPUs, summing to 94 s.", "r²SCAN+U+rVV10 search for the lowest filling of the orbitals, 3 runs (14 atoms, 16 k-points, spin-polarised, light settings): 12 to 27 s each on 4 vCPUs (AMD EPYC), summing to 63 s.", "r²SCAN+U+rVV10 relaxation, 3 runs (14 atoms, spin-polarised): from 6 s (48 k-points, 2 steps) to 17 s (48 k-points, 9 steps) on 16 vCPUs (AMD EPYC), summing to 30 s.", "r²SCAN+U+rVV10 single point with band energies, 3 runs (14 atoms, 192 k-points, spin-polarised): from 11 s (bands at 16 k-points) to 12 s (bands at 11 k-points) on 16 vCPUs (AMD EPYC), summing to 35 s.", "Together these used 55 vCPU-minutes."]}}